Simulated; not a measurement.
{"formula": "UMo6S8", "space_group": "R-3", "property": "orbital make-up of the electronic states", "method": {"name": "r²SCAN, with Löwdin's projections of the states", "program": "our DFT code", "known_error": "In our tests on 61 crystals, our DFT code and VASP agreed within 0.05 eV on a centre and 1 point on a share nine times in ten, but another choice of orbitals often changes a share by 10 to 60% of itself, and typically moves a centre by 0.1 eV, or by 0.3 for an early metal's d and 0.7 for a metal's p."}, "notes": ["Our DFT code projects the states on free atoms' orbitals, made orthogonal by Löwdin's method, and our own script averages over energy, so counts and shares are approximate.", "A shell's centre is the mean energy of the middle 80% of its filled states, over all its element's atoms, and its marks are the means around their 10% and 90% points. Its count includes its share of the bonds, so a formally empty shell has one too.", "Energies are from the Fermi level, and states are counted down to −12 eV, or −17 for U 6d, Mo 4d and S 3p. A shell may have gaps between its marks, so its centre is a mean and needn't be a level. Weight in a distant band can pull a mark far out, and the centre too.", "In reality the 5f states of U are much changed by spin–orbit coupling and by correlation, which are left out, so their figures are only a rough guide.", "Densities of states are of both spins, and are converged to about 5%, except beside narrow peaks and in dips. Those at the Fermi level are averaged over about 0.1 eV, so beside a steep edge they take in its tail.", "The rest of the states lies in shells that aren't named, such as most elements' outer s, or in no orbital, as between the atoms. Most metals' empty p shells aren't projected on, so their neighbours' counts and shares take in part of that weight.", "The d shell of U is wide enough to take in part of the neighbours' states, so its weight in the filled states and at the Fermi level can be too high.", "The remaining notes are on the crystal's structure and ground state.", "A partly filled 5f shell has several states in r²SCAN, and a calculation can end in one that is up to 0.1 eV per atom above the lowest, with another gap and another ranking of the magnetic orders. In our tests, r²SCAN's volumes for metals with moments on uranium ran from 4% too small to 7% too large.", "r²SCAN can give a metal moments that are too large, or that the real one lacks, and can choose the wrong order."], "caution": "The crystal's structure or ground state is in some doubt; see the notes after the results.", "structure": {"cell": {"a": 9.127, "c": 11.418}, "sites": [["U", "3a", 0, 0, 0], ["Mo", "18f", 0.0172, 0.1753, 0.4034], ["S", "6c", 0, 0, 0.2408], ["S", "18f", 0.0019, 0.6232, 0.7492]], "relaxed_in": "r²SCAN", "starting_structure": "a calculated one from the Materials Project"}, "values": {"filled_shells": {"U 6d": {"electrons_per_atom": 2.0, "centre_eV": null, "lower_mark_eV": null, "upper_mark_eV": -1.0}, "U 5f": {"electrons_per_atom": 3.1, "centre_eV": -0.41, "lower_mark_eV": -2.5, "upper_mark_eV": -0.1}, "Mo 4d": {"electrons_per_atom": 5.2, "centre_eV": -2.67, "lower_mark_eV": -6.9, "upper_mark_eV": -0.6}, "S 3p": {"electrons_per_atom": 4.5, "centre_eV": -4.04, "lower_mark_eV": -6.0, "upper_mark_eV": -1.7}}, "states_at_the_fermi_level_per_eV_per_atom": 0.42, "mean_states_per_eV_per_atom_in_ranges_from_the_fermi_level": {"−1.5 to 0 eV": 0.82, "−0.3 to 0 eV": 0.78, "0 to 0.3 eV": 0.2, "0 to 1.5 eV": 0.24}, "shares_at_the_fermi_level_percent": {"U 5f": 40, "Mo 4d": 40, "S 3p": 15, "U 6d": 2, "the rest": 3}, "states_at_the_fermi_level_per_eV_per_atom_of_its_element": {"U 6d": 0.094, "U 5f": 2.51, "Mo 4d": 0.42, "S 3p": 0.12}}, "ground_state": {"method": "r²SCAN", "program": "our DFT code", "energy_above_hull_meV_per_atom": 0, "magnetic_order": "ferromagnetic", "kind_of_order_is_decided_in_this_method": false}, "notes_on_the_results": {"notes": ["Part of U 6d lies far down, among the s bands, which pull its lower mark down to −13.7 eV, and can pull its centre too, which comes out at −5.46 eV, so neither is given as a value.", "Within 1.5 eV of the Fermi level the density of states, per eV and atom and averaged over about 0.1 eV, is highest (1.14) at −0.85 eV. It stays above half of that from −1.58 to −0.58 eV, which reaches beyond those 1.5 eV. Unaveraged, it is under 0.002, as in a gap or a very light band, from about +0.38 to +1.08 eV.", "The remaining notes are on the crystal's structure and ground state.", "The ground state's moments on uranium are the spins alone, without the orbital moments that spin–orbit coupling brings. The real moments on uranium, and their order, may be quite different, and in many such metals they vanish.", "The magnetic order is undecided, since the lowest states are too close to rank with confidence.", "The ground state's Fermi level lies about 0.4 eV below a gap of about 0.7 eV, with 1 hole between them for every 15 atoms. DFT can miss strong correlation in the 5f bands of uranium, so the real states at the Fermi level may be quite different."]}, "run_times": {"this_property": ["Our DFT code, r²SCAN single point with density of states (15 atoms, 6×6×6 k-mesh, 10×10×10 k-mesh for the density of states, spin-polarised): 6.4 min on 16 vCPUs (AMD EPYC)."]}}